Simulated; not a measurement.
{"formula": "ZrAsO4", "space_group": "Cm", "property": "Pockels effect", "method": {"name": "r²SCAN perturbation theory for χ⁽²⁾, the Raman tensors, the Born charges and the vibrations at Γ, in a clamped cell at 0 K and at low optical frequency", "program": "The DFT code, with our own scripts for combining those by Veithen, Gonze and Ghosez's formula", "known_error": "In our tests on ten bulk crystals with gaps over 1.5 eV in r²SCAN, a main entry was typically 16% from the measured one and 0.6 to 1.3 times it, but three or four times off against films of AlN and GaN, and other entries were rougher."}, "notes": ["r is in Voigt's notation, with x along a, y along b and z normal to both. Symmetry gives the entries that aren't listed, and all change sign in the inverted crystal.", "Each largest value is over all polarisations of the light and directions of the field. The field's sense, which isn't given, is the one that makes r positive, and its parts' signs follow that.", "A field E changes the refractive index n by −n³rE/2.", "The electrons' and the ions' parts are given for the six largest entries only.", "The remaining notes are on the crystal's structure and ground state.", "The gap in r²SCAN is typically 20 to 30% too narrow, by our tests."], "structure": {"cell": {"a": 8.721, "b": 6.669, "c": 6.525, "beta": 109.68}, "sites": [["Zr", "2a", 0, 0, 0], ["Zr", "2a", 0.4659, 0, 0.1937], ["As", "2a", 0.5447, 0, 0.7677], ["As", "2a", 0.9133, 0, 0.4271], ["O", "2a", 0.0278, 0, 0.689], ["O", "2a", 0.238, 0, 0.1572], ["O", "2a", 0.7157, 0, 0.3925], ["O", "2a", 0.7508, 0, 0.8863], ["O", "4b", 0.4712, 0.3129, 0.2909], ["O", "4b", 0.4924, 0.1815, 0.9395]], "relaxed_in": "r²SCAN", "starting_structure": "a calculated one from the Open Quantum Materials Database"}, "values": {"largest_r_pm_per_V": 4.5, "largest_n3r_pm_per_V": 30.7, "largest_n3r_over_the_permittivity_along_the_field_pm_per_V": 3.25, "of_the_largest_r": {"light_polarised": "at θ = 23° from z and φ = 0° from x", "field": "at θ = 21° from z and φ = 0° from x", "electrons_part_pm_per_V": 2.56, "ions_part_pm_per_V": 1.94, "clamped_permittivity_along_the_field": 9.48, "vibrations_that_give_most": [{"frequency_cm-1": 247, "part_pm_per_V": 0.72, "kinetic_energy": "48% on Zr, 26% on As and 26% on O"}, {"frequency_cm-1": 712, "part_pm_per_V": 0.69, "kinetic_energy": "93% on O"}, {"frequency_cm-1": 326, "part_pm_per_V": 0.67, "kinetic_energy": "77% on O, 12% on Zr and 11% on As"}]}, "r_pm_per_V": {"r33": -3.48, "r11": 1.76, "r31": -1.63, "r53": -1.48, "r13": -1.32, "r62": -0.96, "r51": -0.65, "r42": 0.54, "r23": -0.26, "r21": 0.19}, "electrons_parts_pm_per_V": {"r33": -2.38, "r11": 0.69, "r31": -0.65, "r53": -0.58, "r13": -0.28, "r62": -0.12}, "ions_parts_pm_per_V": {"r33": -1.1, "r11": 1.07, "r31": -0.98, "r53": -0.9, "r13": -1.03, "r62": -0.84}, "refractive_indices_for_light_polarised": {"along b": 1.859, "at θ = 3° from z and φ = 0° from x": 1.877, "at θ = 87° from z and φ = 180° from x": 2.02}}, "ground_state": {"method": "r²SCAN", "program": "dft", "energy_above_hull_meV_per_atom": 45, "magnetic_order": "none"}, "notes_on_the_results": {"notes": ["The electrons' response keeps r²SCAN's own gap, which is about 4.5 eV on its k-mesh, though a mesh can miss the band edges. The cell is clamped, as above its acoustic resonances, so the part that a piezoelectric strain adds is left out.", "The product n³r is largest for about the same light and field as r.", "The ratio of n³r to the clamped permittivity along the field is largest for about the same light and field as r."]}, "run_times": {"this_property": ["r²SCAN DFPT Raman tensors and χ⁽²⁾ with their ground state (12 atoms, 3×3×3 k-mesh, 48-point k-mesh for the density and further k-points of its own for the field's response): 1.8 min on 16 vCPUs (Intel Xeon).", "r²SCAN DFPT Γ-point phonons, permittivity and Born charges with their ground state (12 atoms, 48 k-points, further k-points of its own for the field's response): 27 s on 16 vCPUs (AMD EPYC).", "Together these used 36 vCPU-minutes."]}}